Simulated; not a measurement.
{"formula": "Pd2IrSe6", "space_group": "C2/m", "property": "orbital make-up of the electronic states", "method": {"name": "r²SCAN+rVV10, with Löwdin's projections of the states", "program": "our DFT code", "known_error": "In our tests on 61 crystals, our DFT code and VASP agreed within 0.05 eV on a centre and 1 point on a share nine times in ten, but another choice of orbitals often changes a share by 10 to 60% of itself, and typically moves a centre by 0.1 eV, or by 0.3 for an early metal's d and 0.7 for a metal's p."}, "notes": ["Our DFT code projects the states on free atoms' orbitals, made orthogonal by Löwdin's method, and our own script averages over energy, so counts and shares are approximate.", "A shell's centre is the mean energy of the middle 80% of its filled states, over all its element's atoms, and its marks are the means around their 10% and 90% points. Its count includes its share of the bonds, so a formally empty shell has one too.", "Energies are from the Fermi level, and states are counted down to −12 eV, or −17 for Se 4p. A shell may have gaps between its marks, so its centre is a mean and needn't be a level. Weight in a distant band can pull a mark far out, and the centre too.", "Densities of states are of both spins, and are converged to about 5%, except beside narrow peaks and in dips. Those at the Fermi level are averaged over about 0.1 eV, so beside a steep edge they take in its tail.", "The rest of the states lies in shells that aren't named, such as most elements' outer s, or in no orbital, as between the atoms. Most metals' empty p shells aren't projected on, so their neighbours' counts and shares take in part of that weight.", "These states are calculated without spin–orbit coupling, which would split Ir 5d and Se 4p."], "caution": "The crystal's structure or ground state is in some doubt; see the notes after the results.", "values": {"filled_shells": {"Pd 4d": {"electrons_per_atom": 8.7, "centre_eV": -3.93, "lower_mark_eV": -5.7, "upper_mark_eV": -2.1}, "Ir 5d": {"electrons_per_atom": 7.7, "centre_eV": -2.81, "lower_mark_eV": -5.5, "upper_mark_eV": -0.8}, "Se 4p": {"electrons_per_atom": 4.2, "centre_eV": -3.54, "lower_mark_eV": -6.1, "upper_mark_eV": -0.9}}, "states_at_the_fermi_level_per_eV_per_atom": 0.24, "mean_states_per_eV_per_atom_in_ranges_from_the_fermi_level": {"−1.5 to 0 eV": 0.63, "−0.3 to 0 eV": 0.28, "0 to 0.3 eV": 0.23, "0 to 1.5 eV": 0.46}, "shares_at_the_fermi_level_percent": {"Se 4p": 71, "Ir 5d": 14, "Pd 4d": 9, "the rest": 6}, "states_at_the_fermi_level_per_eV_per_atom_of_its_element": {"Pd 4d": 0.098, "Ir 5d": 0.31, "Se 4p": 0.25}}, "structure": {"cell": {"a": 11.861, "b": 3.722, "c": 8.152, "beta": 94.54}, "sites": [["Pd", "4i", 0.3321, 0, 0.6686], ["Ir", "2a", 0, 0, 0], ["Se", "4i", 0.1961, 0, 0.1297], ["Se", "4i", 0.1347, 0, 0.5281], ["Se", "4i", 0.5298, 0, 0.8061]], "relaxed_in": "r²SCAN+rVV10", "starting_structure": "a calculated one from the Alexandria database"}, "ground_state": {"method": "r²SCAN+rVV10", "program": "our DFT code", "energy_above_hull_meV_per_atom": 11, "magnetic_order": "none"}, "notes_on_the_results": {"notes": ["Within 1.5 eV of the Fermi level the density of states, per eV and atom and averaged over about 0.1 eV, is highest (0.90) at −1.20 eV. Within 1.5 eV of the Fermi level it is lowest (0.23) at +0.20 eV.", "The remaining notes are on the crystal's structure and ground state.", "The crystal's relaxation moved far from the starting structure."]}, "run_times": {"this_property": ["Our DFT code, r²SCAN+rVV10 single point with density of states (9 atoms, 500 k-points, 2,888-point k-mesh for the density of states): 61 s on 16 vCPUs (AMD EPYC)."]}}